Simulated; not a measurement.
{"formula": "LaRh2Al2", "space_group": "P4/nmm", "property": "orbital make-up of the electronic states", "method": {"name": "r²SCAN, with Löwdin's projections of the states", "program": "our DFT code", "known_error": "In our tests on 61 crystals, our DFT code and VASP agreed within 0.05 eV on a centre and 1 point on a share nine times in ten, but another choice of orbitals often changes a share by 10 to 60% of itself, and typically moves a centre by 0.1 eV, or by 0.3 for an early metal's d and 0.7 for a metal's p."}, "notes": ["Our DFT code projects the states on free atoms' orbitals, made orthogonal by Löwdin's method, and our own script averages over energy, so counts and shares are approximate.", "A shell's centre is the mean energy of the middle 80% of its filled states, over all its element's atoms, and its marks are the means around their 10% and 90% points. Its count includes its share of the bonds, so a formally empty shell has one too.", "Energies are from the Fermi level, and states are counted down to −12 eV, or −17 for La 5d and Al 3p. A shell may have gaps between its marks, so its centre is a mean and needn't be a level. Weight in a distant band can pull a mark far out, and the centre too.", "Densities of states are of both spins, and are converged to about 5%, except beside narrow peaks and in dips. Those at the Fermi level are averaged over about 0.1 eV, so beside a steep edge they take in its tail.", "The rest of the states lies in shells that aren't named, such as most elements' outer s, or in no orbital, as between the atoms. Most metals' empty p shells aren't projected on, so their neighbours' counts and shares take in part of that weight.", "The d shell of La is wide enough to take in part of the neighbours' states, so its weight in the filled states and at the Fermi level can be too high.", "The f shell of La is empty in the free atom, so its count is mixed in from other states, and its weight in the filled states and at the Fermi level depends much on the projection."], "structure": {"origin_choice": 2, "cell": {"a": 4.317, "c": 10.123}, "sites": [["La", "2c", 0.25, 0.25, 0.24], ["Rh", "2a", 0.75, 0.25, 0], ["Rh", "2c", 0.25, 0.25, 0.63], ["Al", "2b", 0.75, 0.25, 0.5], ["Al", "2c", 0.25, 0.25, 0.883]], "relaxed_in": "r²SCAN", "starting_structure": "a calculated one from the Open Quantum Materials Database"}, "values": {"filled_shells": {"La 5d": {"electrons_per_atom": 2.0, "centre_eV": -2.71, "lower_mark_eV": -5.9, "upper_mark_eV": -0.4}, "La 4f": {"electrons_per_atom": 0.2, "centre_eV": -1.98, "lower_mark_eV": -4.3, "upper_mark_eV": -0.3}, "Rh 4d": {"electrons_per_atom": 8.5, "centre_eV": -2.65, "lower_mark_eV": -4.2, "upper_mark_eV": -1.5}, "Al 3p": {"electrons_per_atom": 1.9, "centre_eV": -2.96, "lower_mark_eV": -5.8, "upper_mark_eV": -0.5}}, "states_at_the_fermi_level_per_eV_per_atom": 0.46, "mean_states_per_eV_per_atom_in_ranges_from_the_fermi_level": {"−1.5 to 0 eV": 0.48, "−0.3 to 0 eV": 0.53, "0 to 0.3 eV": 0.53, "0 to 1.5 eV": 0.62}, "shares_at_the_fermi_level_percent": {"Al 3p": 34, "Rh 4d": 27, "La 5d": 25, "La 4f": 3, "the rest": 12}, "states_at_the_fermi_level_per_eV_per_atom_of_its_element": {"La 5d": 0.57, "La 4f": 0.066, "Rh 4d": 0.31, "Al 3p": 0.38}}, "ground_state": {"method": "r²SCAN", "program": "our DFT code", "energy_above_hull_meV_per_atom": 43, "magnetic_order": "none"}, "notes_on_the_results": {"notes": ["Within 1.5 eV of the Fermi level the density of states, per eV and atom and averaged over about 0.1 eV, is highest (0.80) at −1.35 eV. Within 1.5 eV of the Fermi level it is lowest (0.29) at −0.85 eV."]}, "run_times": {"this_property": ["Our DFT code, r²SCAN single point with density of states (10 atoms, 256 k-points, 1,575-point k-mesh for the density of states): 15 s on 16 vCPUs (AMD EPYC)."]}}